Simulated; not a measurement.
{"formula": "K2SiAs2", "space_group": "Ibam", "property": "phonon spectrum", "method": {"name": "harmonic phonons by finite displacements in r²SCAN+rVV10", "program": "The DFT code for the forces and phonopy 4.13 for the interpolation, with our own scripts for the force constants and sums", "known_error": "In our tests of r²SCAN on insulators without moments, the highest optical frequency at Γ, without any longitudinal shift, was typically 1.3% from the measured one (91 crystals) and the entropy at 298 K 1.2% (62), with nine in ten within about 6 and 4%, but one soft polar mode was 30% too low."}, "notes": ["The force constants are from frozen waves at 5 distinct wavevectors, on a superlattice that is at least 12 Å across.", "The LO–TO splitting is from Born charges and ε∞ found by perturbation theory with r²SCAN.", "The sums over the modes are given whether or not the crystal survives to each temperature, and leave out anharmonicity and thermal expansion.", "An instability between the calculated wavevectors could be missed, as could a weak one to a uniform strain.", "The Debye temperature is that of a Debye spectrum with the same mean frequency, and can lie far from the usual one, which rests on the sound waves.", "The dispersion's lines are in the reciprocal axes of the conventional cell, and run from Γ up to the wave that doubles the primitive cell. A point with * is interpolated, which is least sure for the lowest branches, and can make a real mode imaginary. At ζ = 0 the longitudinal modes have their shift for that direction.", "Wavevectors q are in the reciprocal axes of the conventional cell. After ≡ comes the shortest equivalent one.", "The remaining notes are on the crystal's structure and ground state.", "The gap in r²SCAN+rVV10 is typically 20 to 30% too narrow, by our tests."], "structure": {"cell": {"a": 6.932, "b": 13.216, "c": 6.323}, "sites": [["K", "8j", 0.1629, 0.3563, 0], ["Si", "4a", 0, 0, 0.25], ["As", "8j", 0.1688, 0.101, 0]], "relaxed_in": "r²SCAN+rVV10", "starting_structure": "a calculated one from the Materials Project"}, "values": {"has_imaginary_modes": false, "highest_frequency_cm-1": 425, "optical_frequencies_at_gamma_cm-1": [68, 73, 81, 89, 90, 90, 101, 102, 110, 112, 116, 118, 126, 132, 134, 140, 143, 150, 192, 193, 224, 324, 325, 344, 380, 402, 420], "frequencies_at_zone_boundary_cm-1": {"q = (0, 0, 1) ≡ (0, 1, 0)": [19, 31, 39, 66, 72, 81, 88, 91, 97, 98, 105, 111, 113, 114, 127, 130, 131, 131, 140, 142, 150, 191, 194, 224, 323, 324, 345, 383, 407, 424], "q = (1/2, 1/2, 0)": [39, 48, 56, 70, 75, 75, 77, 87, 93, 103, 106, 108, 110, 113, 124, 132, 133, 135, 140, 144, 146, 192, 193, 224, 323, 325, 345, 383, 402, 424], "q = (0, 1/2, 1/2)": [45, 45, 69, 69, 80, 80, 81, 81, 98, 98, 110, 110, 119, 119, 128, 128, 136, 136, 140, 140, 144, 144, 217, 217, 332, 332, 395, 395, 405, 405], "q = (1/2, 0, 1/2)": [55, 55, 75, 75, 79, 79, 85, 85, 92, 92, 103, 103, 119, 119, 123, 123, 136, 136, 141, 141, 148, 148, 216, 216, 333, 333, 395, 395, 403, 403]}, "dispersion_cm-1": {"(ζ, 0, 0)": {"ζ = 0": [0, 0, 0, 68, 73, 81, 89, 90, 93, 101, 102, 110, 112, 118, 121, 126, 132, 134, 140, 150, 166, 192, 193, 224, 323, 325, 344, 383, 402, 420], "ζ = 1/2*": [38, 43, 63, 63, 76, 77, 79, 87, 88, 102, 108, 110, 113, 113, 123, 131, 132, 134, 141, 142, 150, 192, 193, 224, 323, 325, 345, 384, 402, 424], "ζ = 1": [19, 31, 39, 66, 72, 81, 88, 91, 97, 98, 105, 111, 113, 114, 127, 130, 131, 131, 140, 142, 150, 191, 194, 224, 323, 324, 345, 383, 407, 424]}, "(0, ζ, 0)": {"ζ = 0": [0, 0, 0, 68, 73, 81, 90, 90, 90, 101, 102, 110, 116, 118, 118, 126, 132, 134, 140, 143, 167, 192, 193, 224, 323, 325, 344, 380, 407, 420], "ζ = 1/2*": [13, 22, 50, 52, 76, 76, 90, 90, 95, 99, 103, 112, 114, 116, 120, 131, 133, 135, 139, 140, 160, 191, 194, 224, 323, 324, 345, 382, 407, 422], "ζ = 1": [19, 31, 39, 66, 72, 81, 88, 91, 97, 98, 105, 111, 113, 114, 127, 130, 131, 131, 140, 142, 150, 191, 194, 224, 323, 324, 345, 383, 407, 424]}, "(0, 0, ζ)": {"ζ = 0": [0, 0, 0, 68, 73, 81, 89, 90, 101, 102, 107, 110, 112, 116, 118, 126, 132, 134, 140, 143, 150, 192, 193, 224, 323, 325, 380, 397, 402, 420], "ζ = 1/2*": [35, 46, 64, 77, 78, 79, 82, 89, 97, 98, 105, 114, 114, 124, 125, 131, 135, 137, 137, 141, 143, 144, 217, 217, 332, 332, 397, 398, 398, 407], "ζ = 1": [19, 31, 39, 66, 72, 81, 88, 91, 97, 98, 105, 111, 113, 114, 127, 130, 131, 131, 140, 142, 150, 191, 194, 224, 323, 324, 345, 383, 407, 424]}}, "density_of_states": {"bin_width_cm-1": 25, "percent_of_modes": [1, 5, 8, 19, 17, 20, 2, 2, 6, 0, 0, 0, 2, 6, 1, 5, 7]}, "mean_frequency_cm-1": 165, "mean_frequency_by_element_cm-1": {"K": 108, "Si": 330, "As": 141}, "debye_temperature_of_the_mean_frequency_K": 317, "widest_gap_cm-1": 99, "branch_groups": [{"branches": 24, "range_cm-1": [0, 224], "kinetic_energy_percent": {"K": 50, "As": 46}}, {"branches": 2, "range_cm-1": [323, 333], "kinetic_energy_percent": {"Si": 84, "As": 15}}, {"branches": 4, "range_cm-1": [344, 425], "kinetic_energy_percent": {"Si": 84, "As": 16}}], "zero_point_energy_meV_per_atom": 30.7, "vibrational_free_energy_meV_per_atom": {"50 K": 30, "100 K": 25, "200 K": 2, "298 K": -31, "600 K": -174, "1000 K": -424}, "vibrational_entropy_J_per_K_mol_atoms": {"50 K": 5.2, "100 K": 14.4, "200 K": 27.7, "298 K": 36.7, "600 K": 53.5, "1000 K": 66.1}, "isochoric_heat_capacity_J_per_K_mol_atoms": {"50 K": 9.5, "100 K": 16.5, "200 K": 21.6, "298 K": 23.2, "600 K": 24.5, "1000 K": 24.8}, "isochoric_specific_heat_at_298_K_J_per_g_K": 0.453, "mean_on_site_force_constant_N_per_m": {"K": 29, "Si": 198, "As": 120}, "rms_displacement_along_one_axis_at_298_K_Å": {"K": 0.155, "Si": 0.11, "As": 0.127}, "rms_displacement_along_one_axis_at_0_K_Å": {"K": 0.067, "Si": 0.051, "As": 0.048}, "rms_displacement_by_axis_at_298_K_Å": {"K": {"a": 0.149, "b": 0.151, "c": 0.165}, "Si": {"a": 0.111, "b": 0.115, "c": 0.102}, "As": {"a": 0.137, "b": 0.129, "c": 0.112}}}, "ground_state": {"method": "r²SCAN+rVV10", "program": "dft", "energy_above_hull_meV_per_atom": 0, "magnetic_order": "none"}, "notes_on_the_results": {"notes": ["The optical frequencies at Γ are without the shift of the longitudinal modes, which takes none above the highest.", "The zone's boundary is listed only where a wave doubles the cell. The softest mode there has 62% of its kinetic energy on As, 26% on K and 12% on Si, and moves the atoms mostly along c."]}, "run_times": {"this_property": ["r²SCAN+rVV10 single point (10 atoms, 128 k-points): 18 s on 4 vCPUs (AMD EPYC).", "r²SCAN+rVV10 single point, 41 runs: from 11 s (10 atoms, 128 k-points) to 33 s (20 atoms, 64 k-points) on 16 vCPUs (AMD EPYC), summing to 14 min.", "r²SCAN DFPT permittivity and Born charges with their ground state (10 atoms, 48 k-points, further k-points of its own for the field's response): 61 s on 4 vCPUs (Intel Xeon 6975P-C).", "phonopy, phonon spectrum and thermal properties from given force constants (10 atoms): 3 s on 4 vCPUs (AMD EPYC).", "phonopy, phonon density of states from given force constants (10 atoms): 2 s on 4 vCPUs (AMD EPYC).", "phonopy, phonon dispersion from given force constants (10 atoms): 2 s on 4 vCPUs (AMD EPYC).", "Together these used 4.0 vCPU-hours."]}}